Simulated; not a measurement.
{"material": "amorphous Ti₇₄Ba₂₆ oxide", "nominal_atomic_percent": {"Ba": 9.49, "O": 63.5, "Ti": 27.01}, "how_its_cells_were_made": "The learned potential PET-MAD-S 1.6 cooled 6 melts of about 100 atoms (starting temperature 3400 to 3900 K) at 74 to 87 K/ps, with its pressure corrected to DFT's, to 45% of their starting temperature, and then to 300 K in a few ps. VASP, in r²SCAN+rVV10 without spin, then relaxed each glass's atoms and volume at 0 K. Springs kept the hot anions from pairing. So fast a quench leaves more disorder than a real glass has, and the composition may really crystallise or unmix.", "cell": "Number 1 of 6. One cell's values scatter about the glass's.", "atoms_in_the_cell": {"Ba": 9, "O": 63, "Ti": 27}, "structure": {"method": "A learned potential's quench, last relaxed in r²SCAN+rVV10 by our DFT code.", "cubic_cell_side_angstrom": 11.044, "positions_angstrom": {"Ba": [[1.06, 9.93, 4.66], [9.57, 7.92, 1.21], [5.14, 2.05, 3.25], [5.67, 2.72, 8.3], [5.67, 7.0, 10.87], [9.8, 0.78, 7.98], [1.49, 8.35, 8.92], [0.86, 1.55, 0.89], [6.14, 6.53, 6.72]], "O": [[9.4, 3.39, 4.23], [8.82, 10.53, 5.8], [10.08, 8.59, 9.53], [5.09, 4.9, 1.84], [9.38, 2.53, 1.33], [3.09, 0.77, 4.68], [3.32, 6.73, 5.68], [0.68, 8.72, 2.3], [1.6, 5.64, 7.72], [1.06, 2.6, 3.61], [9.76, 5.91, 3.18], [7.64, 8.8, 10.77], [7.79, 10.25, 8.78], [3.03, 3.24, 1.81], [7.19, 0.71, 1.31], [1.1, 5.38, 4.68], [9.36, 5.42, 5.99], [6.85, 4.55, 4.71], [3.9, 0.22, 1.51], [8.48, 8.09, 7.22], [0.5, 4.19, 1.67], [2.42, 5.97, 2.41], [8.09, 1.38, 10.06], [7.45, 4.45, 7.45], [10.55, 5.16, 9.39], [7.78, 3.87, 10.14], [7.21, 6.85, 2.18], [5.83, 2.68, 0.63], [10.49, 7.96, 5.19], [7.48, 7.85, 4.85], [0.94, 2.07, 8.97], [3.05, 1.62, 6.97], [9.88, 3.44, 7.86], [2.35, 10.83, 10.12], [8.21, 9.46, 3.0], [7.99, 6.47, 9.27], [3.96, 4.66, 7.33], [4.2, 11.0, 8.21], [4.63, 4.6, 10.02], [2.97, 8.54, 3.32], [1.39, 3.51, 6.62], [0.96, 6.92, 0.26], [9.31, 10.62, 0.75], [6.11, 10.34, 6.55], [5.79, 8.96, 1.56], [9.6, 5.34, 0.63], [1.79, 4.39, 10.06], [3.28, 8.59, 0.81], [3.56, 9.44, 5.93], [1.19, 10.62, 7.64], [5.36, 6.94, 3.92], [5.49, 1.46, 5.71], [0.34, 1.32, 5.66], [3.08, 3.75, 4.64], [8.02, 2.08, 6.36], [5.83, 8.31, 8.56], [5.71, 10.78, 10.24], [3.53, 6.89, 9.28], [7.55, 0.97, 3.85], [5.24, 9.54, 3.87], [10.34, 0.51, 3.13], [7.6, 4.15, 2.14], [3.72, 2.06, 10.3]], "Ti": [[4.24, 9.55, 2.13], [4.37, 3.64, 0.49], [1.96, 7.69, 1.74], [2.11, 2.23, 5.37], [4.03, 8.12, 4.71], [4.21, 0.17, 6.22], [7.26, 0.64, 5.57], [8.62, 0.09, 2.42], [0.4, 5.23, 0.04], [2.18, 0.75, 8.45], [7.66, 10.68, 10.79], [8.23, 3.95, 5.75], [8.83, 8.71, 5.64], [3.16, 5.27, 8.95], [0.53, 3.84, 8.29], [10.52, 1.96, 4.22], [6.41, 5.41, 2.96], [7.75, 2.51, 0.42], [2.03, 4.33, 2.96], [8.67, 4.8, 8.91], [6.65, 8.36, 3.23], [4.01, 0.36, 10.69], [5.93, 10.01, 8.39], [9.44, 4.36, 2.12], [8.44, 8.33, 9.09], [2.51, 5.12, 6.13], [10.5, 6.13, 4.79]]}}, "density": {"method": "The volume that VASP's r²SCAN+rVV10 gave after the learned potential's quench.", "known_error": "It was 4% from the measured density (root mean square) in 45 oxide glasses and dense films.", "g_per_cm3": 4.36}, "thermal_conductivity": {"method": "Calculated by the harmonic theory of Allen and Feldman, in r²SCAN+rVV10 without spin, by our plane-wave PAW DFT code. That relaxed the cell's atoms again at its volume, to 0.003 eV/Å, and found its force constants by perturbation theory, at 500 eV and Γ. They were interpolated to 4×4×4 wavevectors, with the long-ranged forces of the Born charges. A mode's diffusivity sums its couplings to the others by the heat flux, and we gave that sum's delta function a Gaussian's standard deviation of 1.1 meV, which is four spacings of the lower half of the modes. The modes have Bose–Einstein statistics, and the structure is frozen at every temperature. Anharmonicity, the long free paths of sound waves, any electrons' heat and a film's interfaces are left out.", "known_error": "It usually reads low, and it failed its check on films. For about 55 bulk oxide glasses at room temperature, it gave a median 0.8 of the measured value, and 0.65 to 1.1 for eight in ten. About a quarter of those were measured as diffusivities, which we multiplied by our own heat capacities. For 19 oxide and nitride films the median was 0.8 too, but that range was 0.5 to 1.6, and it predicted the changes between one laboratory's films no better than assuming none. In–Zn and In–Ga–Zn oxides read 0.45 to 0.75, and no oxide of Hf or Zr could be checked. Other temperatures are nearly unchecked, and the cold values can be much lower still, as Si₃N₄'s was at 100 K.", "at_300_k_w_per_m_k": 0.808, "along_x_y_and_z_at_300_k_w_per_m_k": [0.767, 0.811, 0.846], "by_temperature_w_per_m_k": {"100 K": 0.385, "150 K": 0.545, "200 K": 0.662, "250 K": 0.747, "300 K": 0.808, "400 K": 0.886, "500 K": 0.931, "600 K": 0.958}}, "dielectric_response": {"method": "Perturbation theory in r²SCAN+rVV10 by our DFT code, on a shifted 2×2×2 mesh, with the ions' part from the harmonic modes at Γ. One soft mode can dominate that part in a cell.", "known_error": "These weren't themselves checked against measurements. In 356 oxide cells both constants were a median 2% above those of a method in VASP, whose static constant erred by about 25% against measured oxides. That one was 1.6 to 1.8 times too high for five of nine films with much La or Zr, and only 0.4 to 0.6 of the four highest measured constants, those of Nb₂O₅, SrTa₂O₆, LaLuO₃ and a bismuth borate.", "electronic_dielectric_constant": 4.49, "static_dielectric_constant": 20.1, "mean_born_charges_e": {"Ba": 2.86, "O": -2.44, "Ti": 4.73}}, "run_times": ["r²SCAN+rVV10 relaxation, perturbation theory with a field and Allen–Feldman sums in our DFT code (99 atoms): 625 s on 16 vCPUs (Intel Xeon)."]}